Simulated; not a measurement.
{"step": "2 NH2* → NH3* + NH*", "face": "Ru(10-15)", "about": "Part of a network of reactions for the thermal atomic layer deposition of Ru on itself. The slab was cut from the crystal at rev-vdW-DF2's lattice (a = 2.711, c = 4.276 Å), and is 7.2 Å thick, with its lowest 50% of atoms held. It has narrow (0001) terraces, between steps of both close-packed sorts. In rev-vdW-DF2's tests of this slab with Cl, CO and an adatom, a finer k-mesh than the energies' moved an energy of adsorption by up to 0.01 eV (0.6%), a wider cell (where the site was the same) by 0.01 eV (0.6%), and more held layers by 0.13 eV (7.0%), where the percentages are of those energies' mean size.", "method": "Plane-wave PAW DFT in our DFT code. rev-vdW-DF2 made the structures and vibrations, from starts that learned potentials proposed, and r²SCAN+rVV10, optB88-vdW and RPBE are single points on those structures. optB88-vdW is close kin to rev-vdW-DF2, so their agreement shows little, and RPBE has no dispersion, so it binds large fragments too weakly. A star marks what is adsorbed. Each fragment is alone in its cell on a clean face, where a film that grows is crowded and rough. Energies are electronic, with no zero-point energy unless they say so. The slab is Ru80, with its lowest 40 atoms held, in a cell of 1.35 nm² by 22.5 Å, with a dipole correction. Its k-mesh is 2×2 shifted for structures and 3×3 for energies, which are extrapolated from a Gaussian smearing of 0.2 eV. Each energy had a search for lower electronic states. rev-vdW-DF2's also tested for a magnet, and the other methods have spin only where it found one. Wavenumbers are with the slab held still, so by the reduced mass the stretch of a bond to one of its atoms is too low, by up to about half where that atom is much the lighter. Reactants and products are each at their lowest found, and apart, from runs that aren't among those timed here. Atoms count as bonded within 1.22 times the sum of their covalent radii plus 0.1 Å, and hollows of different stacking aren't told apart.", "search": "The learned potential PET-MAD began 18 scans and 40 guesses with the bonds half made, and refined the lowest, which it also tried at 24 other places. Another learned potential climbed from 32 copies of the lowest tops. DFT tried 3 of the lowest paths, and a lower one may exist. Moves between sites and conformers are taken to be faster than the step. One calculator jumped between all these structures, which is the likely cause of any warning on its trajectory's energy.", "known_errors": ["Against 15 barriers of small molecules on Ru, Rh, Ir and NiAl, derived from measurements (three are those of functionals that match molecular beams, one of them RPBE), the mean absolute error was 0.41 eV (46% of the mean size) in rev-vdW-DF2, 0.50 (55%) in r²SCAN+rVV10, 0.35 (39%) in optB88-vdW and 0.16 (18%) in RPBE. On average rev-vdW-DF2 put the 7 from the gas 0.56 eV (77%) too low, the 5 splittings on the surface 0.29 eV (31%) too low and the 3 recombinations 0.28 eV (22%) too high. In rev-vdW-DF2, 29 differences between them of over 0.2 eV (0.87 on average) were 58% off, and 86% had the right sign. So rev-vdW-DF2 missed our pass mark (0.2 eV and 25%, with differences under 50% off and 85% right in sign). RPBE met it. Trends between faces are barely tested. No measured case had a halogen, a precursor or a large ligand, or was on Mo or a silicide.", "A random 162 steps were searched again on PET-MAD alone, about three times as hard and from another seed. In rev-vdW-DF2 its top was over 0.1 eV lower (about 14% of a typical barrier) in 24, and that much higher in 11. Only 10 of the lower ones were converged saddles that lead to the products, and those were at most 0.5 eV lower.", "As a test of the program alone, VASP made r²SCAN+rVV10 single points on the same structures for 1099 steps of smaller fragments without spin. Its barriers differed from our DFT code's by a mean 0.004 eV (0.6% of their mean size), and by at most 0.03."], "outcome": "The top is a saddle that was converged on DFT's forces, with a negative curvature along its mode. DFT relaxations from its two sides gave the structures before and after it. Those could stop at 0.05 eV/Å, so either may be a shelf and no true minimum.", "top_above_the_reactants_eV": {"rev-vdW-DF2": 1.5, "r²SCAN+rVV10": 1.57, "optB88-vdW": 1.5, "RPBE": 1.62, "range": "0.12 eV, 8% of their mean size (0.07 eV without RPBE)"}, "reaction_energy_eV": {"rev-vdW-DF2": 0.52, "r²SCAN+rVV10": 0.55, "optB88-vdW": 0.57, "RPBE": 0.61, "range": "0.09 eV, 16% of their mean size (0.05 eV without RPBE)", "signs": "agree"}, "rates": {"about": "By transition-state theory, at kT/h over the highest in free energy of the top and the two sides, with no tunnelling, diffusion or count of equivalent paths. Where two fragments meet, a constant is per site, and is to be multiplied by both coverages. The adsorbate's atoms vibrate harmonically on a rigid slab, with imaginary modes and those under 50 cm⁻¹ raised to that, which understates the entropy of what is loosely bound.", "°C": [200, 300, 400], "forward": {"rev-vdW-DF2_zero_point_change_to_the_top_eV": -0.15, "rev-vdW-DF2_prefactor_over_the_top_at_300_°C_per_s": "3.1e+12", "log10_rate_constant_per_s": {"rev-vdW-DF2": [-1.9, 0.6, 2.4], "r²SCAN+rVV10": [-2.7, 0.0, 1.9], "optB88-vdW": [-2.0, 0.6, 2.4], "RPBE": [-3.2, -0.5, 1.5], "range": [1.3, 1.1, 0.9], "range_without_RPBE": [0.8, 0.6, 0.5]}}, "backward": {"rev-vdW-DF2_zero_point_change_to_the_top_eV": -0.14, "rev-vdW-DF2_prefactor_over_the_top_at_300_°C_per_s": "7.6e+11", "log10_rate_constant_per_s": {"rev-vdW-DF2": [3.0, 4.5, 5.6], "r²SCAN+rVV10": [2.5, 4.2, 5.3], "optB88-vdW": [3.5, 5.0, 6.0], "RPBE": [2.7, 4.3, 5.4], "range": [1.0, 0.8, 0.7], "range_without_RPBE": [1.0, 0.8, 0.7]}}}, "in_rev-vdW-DF2": {"apart": {"NH2*": "N to 2 Ru", "NH3*": "N to 1 Ru", "NH*": "N to 3 Ru"}, "along_the_path": {"before": {"eV_against_the_top_on_the_structures_mesh": -0.94, "parting_N1–H3_Å": 1.02, "forming_H3–N4_Å": 3.88, "bonded": "N to 2 Ru (×2)"}, "top": {"eV_against_the_top_on_the_structures_mesh": 0.0, "parting_N1–H3_Å": 1.26, "forming_H3–N4_Å": 1.35, "bonded": "N to 2 Ru; N to 1 Ru"}, "after": {"eV_against_the_top_on_the_structures_mesh": -0.51, "parting_N1–H3_Å": 2.44, "forming_H3–N4_Å": 1.03, "bonded": "N to 2 Ru; N to 1 Ru"}}, "at_the_top": {"bonds_to_the_slab_Å": {"N1–Ru(s)": [2.05, 2.05], "N4–Ru(s)": [2.12]}, "own_bonds_Å": {"N1–H2": 1.03, "N1–H3": 1.26, "H3–N4": 1.35, "N4–H5": 1.03, "N4–H6": 1.03}, "bader_charge_e": -0.64, "bader_charges_e": {"N1": -1.09, "H2": 0.34, "H3": 0.47, "N4": -1.04, "H5": 0.34, "H6": 0.34}, "work_function_eV": {"clean": 4.87, "with_it": 4.5}, "d_band_centre_of_the_bonded_atoms_when_clean_eV": -1.39, "largest_move_of_a_slab_atom_Å": 0.08, "wavenumbers_cm-1": "1231i 119 176 283 351 412 491 615 689 742 749 840 1392 1449 1518 3303 3309 3403", "structure_Å": "N1 0.00 0.00 1.20; H2 0.33 0.03 2.17; H3 -1.25 -0.14 1.20; N4 -2.60 -0.28 1.21; H5 -2.81 -1.14 1.74; H6 -2.99 0.50 1.74; Ru(s) 0.79 1.39 -0.09; Ru(s) 1.06 -1.19 -0.09; Ru(s) -3.50 -0.38 -0.71"}}, "run_times": ["a search for a fragment's poses with the learned potential PET-MAD (83 atoms): 108 s on 16 vCPUs (Intel Xeon).", "a search for a step's saddles with the learned potential PET-MAD (86 atoms): 909 s on 16 vCPUs (AMD EPYC 9755).", "rev-vdW-DF2 search for a saddle and its ends in our DFT code, with the learned potential PET-MAD choosing the steps (86 atoms): 2,159 s on 16 vCPUs (AMD EPYC 9755).", "rev-vdW-DF2 relaxation of a slab in our DFT code (80 atoms): 45 s on 16 vCPUs (AMD EPYC).", "rev-vdW-DF2 single point on a slab in our DFT code, with a search for lower electronic states, 3 runs (80 to 86 atoms): 29 to 831 s each on 16 vCPUs (AMD EPYC, AMD EPYC 9755).", "r²SCAN+rVV10 single point on a slab in our DFT code, with a search for lower electronic states, 2 runs (80 to 86 atoms): 156 to 389 s each on 16 vCPUs (AMD EPYC, AMD EPYC 9755).", "optB88-vdW single point on a slab in our DFT code, with a search for lower electronic states, 2 runs (80 to 86 atoms): 54 to 154 s each on 16 vCPUs (AMD EPYC, AMD EPYC 9755).", "RPBE single point on a slab in our DFT code, with a search for lower electronic states, 2 runs (80 to 86 atoms): 37 to 98 s each on 16 vCPUs (AMD EPYC, AMD EPYC 9755).", "searches for saddles and their ends with a learned potential, and not DFT (86 atoms): 17 s on one shared H100.", "rev-vdW-DF2 force constants of an adsorbate by finite differences in our DFT code (86 atoms): 1,476 s on 16 vCPUs (AMD EPYC 9755)."]}